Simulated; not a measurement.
{"formula": "Fe2Pt", "space_group": "Pnma", "property": "magnetocrystalline anisotropy and orbital moments", "method": {"name": "r²SCAN with spin–orbit coupling, in the projected form, by second variation, summed by tetrahedra, without the spins' canting", "program": "dft", "known_error": "On 20 ferromagnetic metals in our tests, given their measured structures and orders, it had the measured easy direction for 16 and the anisotropy constant within a factor of two for 10, but another order can reverse its sign. r²SCAN has no unique form for spins that can tilt. On 60 random magnets with small cells, in the DFT code but with smearing, older PAW data and coarser k-meshes, the spin–orbit part in its multicollinear form, which we trust less, differed from the projected form's by a median of 21%, and had the other sign for 6."}, "notes": ["The anisotropy field is 2K/M, the magnetic hardness is √(K/μ₀M²), and the bound on the energy product is for a coercivity as large as that field.", "With so heavy an element, second variation can be a third off a self-consistent result.", "The anisotropy is for 0 K, and includes the dipolar energy. We haven't tested the orbital moments against measurements.", "An element's sites are numbered as they come in the structure.", "The remaining notes are on the crystal's structure and ground state.", "r²SCAN puts the magnetic metals Cr, Fe and Co too low in energy beside many of their compounds, so one that has been made can seem unstable, most of all where that element is among its competing phases.", "r²SCAN can give a metal moments that are too large, or that the real one lacks, and can choose the wrong order."], "values": {"anisotropy_constant_MJ_per_m3": 1.38, "anisotropy_energy_meV_per_magnetic_atom": 0.17, "easy_axis": "a", "hard_axis": "b", "direction_is_clear_of_the_k_point_error": true, "anisotropy_field_T": 1.9, "magnetic_hardness_parameter": 0.71, "bound_on_the_energy_product_kJ_per_m3": 676, "spin_magnetisation_T": 1.84, "orbital_moments_μB": {"spins along a": {"Fe1": 0.073, "Fe2": 0.074, "Pt": 0.091}, "spins along c": {"Fe1": 0.065, "Fe2": 0.084, "Pt": 0.089}}}, "structure": {"cell": {"a": 5.31, "b": 3.783, "c": 7.99}, "sites": [["Fe", "4c", 0.1137, 0.25, 0.0718], ["Fe", "4c", 0.1448, 0.25, 0.738], ["Pt", "4c", 0.1204, 0.25, 0.4049]], "relaxed_in": "r²SCAN", "starting_structure": "a calculated one from the Alexandria database"}, "ground_state": {"method": "r²SCAN", "program": "dft", "energy_above_hull_meV_per_atom": 37, "magnetic_order": "ferromagnetic"}, "notes_on_the_results": {"notes": ["Spin–orbit coupling is added to the collinear state by second variation. In r²SCAN the spin moments within atomic spheres are Fe1 3.08, Fe2 3.14, Pt 0.39 μB. The magnetic atoms are taken to be those of Fe1 and Fe2.", "The easiest direction is a. Spins along c cost 0.173 meV per magnetic atom more, and along b, the hardest, 0.227. The barrier between the first two is K = 1.38 MJ/m³, to within about 0.07 from the k-points and how they are summed.", "In meV per magnetic atom, the energy along c less that along a is made of +0.194 from spin–orbit coupling in second variation with smearing, −0.019 from removing the smearing and −0.002 from the dipolar fields between the atoms (without a sample's shape). Half the change in each element's spin–orbit energy is Fe −0.076, Pt +0.306. That splits what two elements cause together equally between them, and would add up to the first part if second order were exact.", "Orbital moments are means over a site's atoms, projected on orthogonalised (Löwdin) atomic orbitals, in second variation, and positive where parallel to the atom's spin.", "The dipolar part is summed over the spin density of the run without spin–orbit coupling. It leaves out each atom's field on itself, taking an atom to be all the points that lie nearest to it.", "In its projected form, r²SCAN sees the spin density only along the direction that is being tested, so a tilt of the spins away from that direction has no exchange field. Symmetry lets the spins cant when they lie along some of these directions. The projected form leaves out the energy of that canting, which can exceed the whole anisotropy, and reverse its sign.", "The finest k-mesh has 6,912 points. The directions' energies are summed on it by tetrahedra, which have no smearing but converge more slowly with the k-mesh. The density, the spin and orbital moments and the elements' shares have a Gaussian smearing of 0.1 eV. The PAW data and the cutoff, of 627 eV, are the defaults of the DFT code."]}, "run_times": {"this_property": ["r²SCAN single point (12 atoms, 256 k-points, spin-polarised): 24 s on 8 vCPUs (Intel Xeon).", "NumPy and SciPy, dipolar sum over the spin density: 4 s on 8 vCPUs (Intel Xeon).", "r²SCAN single point with force-theorem magnetic anisotropy, continued from the converged state, 2 runs (12 atoms, 256 k-points, spin-polarised): 4.5 min (2,048-point k-mesh for the non-self-consistent bands) and 12 min (6,912-point k-mesh for the non-self-consistent bands) on 8 vCPUs (Intel Xeon).", "Together these used 2.3 vCPU-hours."]}}